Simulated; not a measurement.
{"formula": "Nb2PtTe6", "space_group": "C2/m", "property": "plasma frequency and Fermi velocity", "method": {"name": "r²SCAN+rVV10", "program": "The DFT code and BoltzTraP2 26.3.1", "known_error": "In our tests on 28 metals, its plasma frequencies missed the measured ones by 13% in the median and were mostly too high, most of all in the magnets Fe and FeSn, at 1.7 and 2.6 times the measured."}, "notes": ["BoltzTraP2 interpolated the bands from 663 irreducible k-points. The sums over the Fermi surface are at 300 K, without spin–orbit coupling. The plasma frequency is Drude's, unscreened. All electrons are taken to have one mean free path λ, which isn't calculated. Correlations that make electrons heavier are left out."], "structure": {"cell": {"a": 13.77, "b": 3.573, "c": 11.277, "beta": 117.6}, "sites": [["Pt", "2a", 0, 0, 0], ["Nb", "4i", 0.3286, 0, 0.7164], ["Te", "4i", 0.0017, 0, 0.7676], ["Te", "4i", 0.2146, 0, 0.1219], ["Te", "4i", 0.3368, 0, 0.4594]], "relaxed_in": "r²SCAN+rVV10", "starting_structure": "a calculated one, made by putting other elements into a structure from the Materials Project or the Crystallography Open Database and relaxing it with the learned potential PET-OMat"}, "values": {"plasma_frequency_eV": 2.05, "rms_fermi_velocity_1e5_m_per_s": 4.56, "resistivity_times_mean_free_path_1e-16_ohm_m2": 57.3, "lowest_plasma_frequency_eV": 0.69, "highest_plasma_frequency_eV": 3.13, "resistivity_times_mean_free_path_along_best_axis_1e-16_ohm_m2": 26.5, "resistivity_times_mean_free_path_along_worst_axis_1e-16_ohm_m2": 336}, "ground_state": {"method": "r²SCAN+rVV10", "program": "dft", "energy_above_hull_meV_per_atom": 38, "magnetic_order": "none"}, "notes_on_the_results": {"notes": ["The plasma frequency is 3.13 eV along b, 1.54 at 15° from the normal to the ab plane and 0.69 at 15° from a, with a root mean square of 2.05. On their own k-mesh, these sums have 0.21 states per eV and atom at the Fermi level.", "The resistivity times λ is 26.5 × 10⁻¹⁶ Ω m² along b, 86.1 at 14° from the normal to the ab plane and 336 at 14° from a, with a harmonic mean of 57.3."]}, "run_times": {"this_property": ["r²SCAN+rVV10 single point with band energies, 5 runs (9 atoms, 225 k-points): from 10 s (bands at 96 k-points) to 23 s (bands at 663 k-points) on 16 vCPUs (AMD EPYC), summing to 92 s.", "BoltzTraP2, band interpolation and Boltzmann transport, 3 runs (9 atoms, 4 bands): from 3 s (239 irreducible k-points) to 5 s (663 irreducible k-points) on 4 vCPUs (AMD EPYC), summing to 12 s.", "Together these used 25 vCPU-minutes."]}}